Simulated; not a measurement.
{"formula": "Co3Ni4Ir", "space_group": "C2/m", "property": "Mössbauer parameters", "of": {"nucleus": "193Ir"}, "method": {"name": "r²SCAN", "program": "dft", "known_error": "These runs use the DFT code's usual PAW data, as the ground state did."}, "notes": ["The hyperfine field rests on the calculated magnetic order, leaves out its orbital and dipolar parts, which can be as large, and isn't given as a value. It has hardly been tested at this nucleus, and may be several times off.", "Spin–orbit coupling is left out, which can move the gradients at and beside Ir. In our tests it moved some heavy elements' by next to nothing, and Bi's in Bi₂Se₃ by over half.", "The gradients are those of the magnetic state, whose order, uneven filling of the orbitals or slight distortion can give a site a gradient or an asymmetry that the structure's symmetry forbids.", "Where the asymmetry is near 1, the signs and Vzz's axis say little.", "The remaining notes are on the crystal's structure and ground state.", "r²SCAN puts the magnetic metals Cr, Fe and Co too low in energy beside many of their compounds, so one that has been made can seem unstable, most of all where that element is among its competing phases.", "r²SCAN can give a metal moments that are too large, or that the real one lacks, and can choose the wrong order."], "values": {"sites": {"Ir": {"isomer_shift_mm_per_s": 1.23, "quadrupole_splitting_mm_per_s": 1.37, "Vzz_1e21_V_per_m2": 7.71, "asymmetry": 1.0, "contact_hyperfine_field_T": null}}}, "structure": {"cell": {"a": 16.95, "b": 2.531, "c": 4.319, "beta": 104.58}, "sites": [["Co", "2a", 0, 0, 0], ["Co", "4i", 0.25, 0, 0.249], ["Ni", "4i", 0.1283, 0, 0.4626], ["Ni", "4i", 0.3723, 0, 0.0317], ["Ir", "2d", 0, 0.5, 0.5]], "relaxed_in": "r²SCAN", "starting_structure": "a calculated one from the Alexandria database"}, "ground_state": {"method": "r²SCAN", "program": "dft", "energy_above_hull_meV_per_atom": 57, "magnetic_order": "ferromagnetic"}, "notes_on_the_results": {"notes": ["The parameters are for atoms at rest. Velocities are for the γ ray of 73 keV. The splitting has the sign of eQVzz, for the ground level's tabulated quadrupole moment Q of +751 mb (Stone, IAEA, INDC(NDS)-0833, 2021).", "At Ir the asymmetry is so near 1 that the quadrupole splitting and Vzz have no sign.", "At Ir the calculation gives a contact hyperfine field of −61.2 T, counted as positive along the crystal's net spin moment.", "By Löwdin's projections in the DFT code, Ir's d orbitals hold 8.05 electrons, and dxy + dx²−y² − (dxz + dyz)/2 − dz² is +0.12, with z along the axis of Vzz. These counts move charge from anions to cations, so they compare only between sites with like neighbours, and to about 0.03 electron. A positive imbalance makes Vzz more positive, but uneven p orbitals, which aren't counted, often outweigh it.", "The isomer shift is against Ir metal, from the density at the nucleus by a straight line that is fitted to the measured shifts of 7 sites. So few sites make the known error itself unsure, and five of them are complex ions, which we calculated in salts of our own choice."]}, "run_times": {"this_property": ["r²SCAN single point with electric field gradients (8 atoms, 4,800 k-points, spin-polarised): 4.8 min on 16 vCPUs (Intel Xeon).", "r²SCAN single point with electric field gradients on a coarser k-mesh as a check (8 atoms, 2,160 k-points, spin-polarised): 3.1 min on 16 vCPUs (Intel Xeon).", "r²SCAN single point (8 atoms, 960 k-points, spin-polarised): 66 s on 16 vCPUs (AMD EPYC).", "Together these used 2.4 vCPU-hours."]}}